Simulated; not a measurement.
{"formula": "Sc6SnP2Se3", "space_group": "C2/m", "property": "electric field gradients and quadrupole couplings", "method": {"name": "r²SCAN", "program": "dft", "known_error": "In our tests on 74 crystals, 83 quadrupole couplings of various elements lay typically 10% from the measured ones, and within 25% four times in five, though small ones can be far off."}, "notes": ["The gradients are for atoms at rest. Vzz is the tensor's principal value of largest size. A coupling is the size of eQVzz/h, for the isotope's tabulated quadrupole moment Q (Stone, IAEA, INDC(NDS)-0833, 2021). A site's number counts its element's sites in the structure's order.", "Spin–orbit coupling is left out, which can move the gradients at and beside Sn. In our tests it moved some heavy elements' by next to nothing, and Bi's in Bi₂Se₃ by over half."], "caution": "Some of these results are doubtful; see the notes after them.", "structure": {"cell": {"a": 16.979, "b": 3.842, "c": 7.863, "beta": 103.66}, "sites": [["Sc", "4i", 0.1712, 0, 0.1071], ["Sc", "4i", 0.1743, 0, 0.5715], ["Sc", "4i", 0.4934, 0, 0.7373], ["Sn", "2a", 0, 0, 0], ["P", "4i", 0.3321, 0, 0.6629], ["Se", "2c", 0, 0, 0.5], ["Se", "4i", 0.3347, 0, 0.1682]], "relaxed_in": "r²SCAN", "starting_structure": "a calculated one from the Alexandria database"}, "values": {"sites": {"Sc1": {"Vzz_1e21_V_per_m2": -1.57, "asymmetry": 0.16, "Vzz_axis": "along its bonds to Se and Sn", "isotope": "45Sc", "quadrupole_coupling_size_MHz": 8.37, "highest_NQR_line_MHz": 1.79}, "Sc2": {"Vzz_1e21_V_per_m2": 0.28, "asymmetry": 0.27, "Vzz_axis": "at 52° to its shortest bond (to P)", "isotope": "45Sc", "quadrupole_coupling_size_MHz": 1.46, "highest_NQR_line_MHz": 0.311}, "Sc3": {"Vzz_1e21_V_per_m2": 1.49, "asymmetry": 0.0, "Vzz_axis": "along its bonds to P and Se", "isotope": "45Sc", "quadrupole_coupling_size_MHz": 7.95, "highest_NQR_line_MHz": 1.7}, "Sn": {"Vzz_1e21_V_per_m2": 6.7, "asymmetry": 0.41}, "P": {"Vzz_1e21_V_per_m2": -0.3, "asymmetry": 0.89}, "Se1": {"Vzz_1e21_V_per_m2": -3.18, "asymmetry": 0.85}, "Se2": {"Vzz_1e21_V_per_m2": 2.08, "asymmetry": 0.58}}}, "ground_state": {"method": "r²SCAN", "program": "dft", "energy_above_hull_meV_per_atom": 55, "magnetic_order": "none"}, "notes_on_the_results": {"notes": ["At Sn, P, Se1 and Se2, a coarser mesh of k-points may change the gradient by up to a quarter, or by 0.04 × 10²¹ V/m² where it is small.", "Where the asymmetry is near 1, Vzz's sign and axis say little."]}, "run_times": {"this_property": ["r²SCAN single point with electric field gradients, 2 runs (12 atoms): 20 s (405 k-points) and 24 s (864 k-points) on 16 vCPUs (AMD EPYC)."]}}